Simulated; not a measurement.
{"material": "amorphous Sc₀.₉Al₀.₁O₁.₂₉N₀.₁₄ on 4H-SiC", "family": "amorphous insulators on GaN and silicon carbide", "design": {"channel": "4H-SiC", "host": "Sc", "guest": "Al", "share": 0.1, "nitrogen": 0.1}, "what": "one periodic stack of amorphous Sc₀.₉Al₀.₁O₁.₂₉N₀.₁₄ and 4H-SiC(0001), with two interfaces", "formula": "Al4Sc37C120H24N7O63Si120", "method": "Quenched from the melt with the learned potential PET-MAD, and partly relaxed in r²SCAN with the channel's inner planes held. The barriers use this stack's line-up, HSE06 edges for the channel, and dielectric-dependent PBE0 edges for the vibrating glass. The channel is two mirrored halves, whose backs are capped with hydrogen and face each other across a gap.", "check_against_measurements": {"summary": "Barriers for holes were compared with 18 photoemission values from three groups, mostly of simple oxides on GaN. A change of insulator within one group's values was 0.63 eV off, against 1.03 eV for predicting no change, but among the metal oxides alone it was hardly better than predicting no change. Barriers for electrons failed the same check (1.6 eV off, no better than no change), and oxynitrides, the interface's own dipole and the other properties are unchecked.", "properties": {"barrier for holes": {"bar": "missed, with an error in a change of 0.63 eV, where 0.5 was allowed and predicting no change gives 1.03", "least_change_taken_as_resolved": "0.65 eV"}}, "failed": {"barrier for electrons": "an error in a change of 1.63 eV, against a bar of 0.50 and 1.60 for predicting no change"}}, "known_limit": "Against 12 measured cases on GaN and SiC, ten of this method's conduction edges were within about 0.8 eV, as often high as low. MgO's was about 3 eV too low, and that of an oxide of Al and Ti 1.5 eV too high. So a change in the barrier for electrons between insulators was no better than predicting none.", "caveats": ["By our own rule, a cell is partly crystallised if its cations' strongest Bragg peak is over half a perfect crystal's. Glassy ones have 0.15 to 0.4 of it, and some lie between.", "The hybrid's gaps of these glasses can miss those of real films by about 2 eV either way. Silica's is 9.9 eV against a measured 8.9 (Afanas'ev and Stesmans, 2000), and MgO's barriers on GaN are 2.3 eV for holes and 0.1 for electrons, against a measured 1.2 and 2.8 (Supardan and colleagues, 2019)."], "quench_ps": 13.8, "partly_crystallised": false, "strongest_bragg_peak_of_the_cations": 0.445, "barriers_ev": {"electrons": 0.175, "holes": 1.694}, "r2scan_gap_at_one_k_point_ev": 2.132, "largest_force_left_ev_angstrom": 0.068, "structure_from_learned_potential": {"lattice_angstrom": [[9.228, 5.328, 0.0], [-9.228, 5.328, 0.0], [0.0, 0.0, 43.58]], "sites_fractional": [["Si", 0.9992, 0.5008, 0.6283], ["Si", 0.1625, 0.8298, 0.6283], ["Si", 0.9991, 0.0007, 0.6306], ["Si", 0.1636, 0.332, 0.6302], ["Si", 0.3323, 0.6664, 0.6284], ["Si", 0.3288, 0.1646, 0.6305], ["Si", 0.5005, 0.4985, 0.6294], ["Si", 0.6651, 0.8309, 0.6285], ["Si", 0.4964, 0.9997, 0.6277], ["Si", 0.6654, 0.3347, 0.6279], ["Si", 0.8328, 0.6672, 0.6301], ["Si", 0.8328, 0.1682, 0.6282], ["C", 0.1659, 0.6656, 0.614], ["C", 0.3298, 0.9977, 0.6145], ["C", 0.1637, 0.1664, 0.6152], ["C", 0.3322, 0.4987, 0.6155], ["C", 0.4996, 0.8336, 0.6144], ["C", 0.4972, 0.3313, 0.6145], ["C", 0.6665, 0.6662, 0.6145], ["C", 0.8319, 0.9998, 0.6153], ["C", 0.665, 0.1662, 0.6146], ["C", 0.8331, 0.5012, 0.6144], ["C", 0.9983, 0.8341, 0.615], ["C", 0.9986, 0.3337, 0.6142], ["Si", 0.1665, 0.6663, 0.5708], ["Si", 0.3324, 0.9996, 0.5712], ["Si", 0.1661, 0.1666, 0.5717], ["Si", 0.3329, 0.4992, 0.5716], ["Si", 0.4999, 0.8332, 0.5709], ["Si", 0.4992, 0.3331, 0.5713], ["Si", 0.6668, 0.6665, 0.5712], ["Si", 0.8335, 0.9999, 0.5714], ["Si", 0.6664, 0.1667, 0.5709], ["Si", 0.8332, 0.5005, 0.5711], ["Si", 0.9997, 0.8338, 0.5714], ["Si", 0.9998, 0.3333, 0.571], ["C", 0.1667, 0.5, 0.5567], ["C", 0.3333, 0.8333, 0.5567], ["C", 0.1667, 1.0, 0.5567], ["C", 0.3333, 0.3333, 0.5567], ["C", 0.5, 0.6667, 0.5567], ["C", 0.5, 0.1667, 0.5567], ["C", 0.6667, 0.5, 0.5567], ["C", 0.8333, 0.8333, 0.5567], ["C", 0.6667, 1.0, 0.5567], ["C", 0.8333, 0.3333, 0.5567], ["C", 0.0, 0.6667, 0.5567], ["C", 0.0, 0.1667, 0.5567], ["Si", 0.1667, 0.5, 0.5133], ["Si", 0.3333, 0.8333, 0.5133], ["Si", 0.1667, 1.0, 0.5133], ["Si", 0.3333, 0.3333, 0.5133], ["Si", 0.5, 0.6667, 0.5133], ["Si", 0.5, 0.1667, 0.5133], ["Si", 0.6667, 0.5, 0.5133], ["Si", 0.8333, 0.8333, 0.5133], ["Si", 0.6667, 1.0, 0.5133], ["Si", 0.8333, 0.3333, 0.5133], ["Si", 0.0, 0.6667, 0.5133], ["Si", 0.0, 0.1667, 0.5133], ["C", 0.1667, 0.6667, 0.4988], ["C", 0.3333, 0.0, 0.4988], ["C", 0.1667, 0.1667, 0.4988], ["C", 0.3333, 0.5, 0.4988], ["C", 0.5, 0.8333, 0.4988], ["C", 0.5, 0.3333, 0.4988], ["C", 0.6667, 0.6667, 0.4988], ["C", 0.8333, 0.0, 0.4988], ["C", 0.6667, 0.1667, 0.4988], ["C", 0.8333, 0.5, 0.4988], ["C", 0.0, 0.8333, 0.4988], ["C", 0.0, 0.3333, 0.4988], ["Si", 0.1667, 0.6667, 0.4555], ["Si", 0.3333, 0.0, 0.4555], ["Si", 0.1667, 0.1667, 0.4555], ["Si", 0.3333, 0.5, 0.4555], ["Si", 0.5, 0.8333, 0.4555], ["Si", 0.5, 0.3333, 0.4555], ["Si", 0.6667, 0.6667, 0.4555], ["Si", 0.8333, 0.0, 0.4555], ["Si", 0.6667, 0.1667, 0.4555], ["Si", 0.8333, 0.5, 0.4555], ["Si", 0.0, 0.8333, 0.4555], ["Si", 0.0, 0.3333, 0.4555], ["C", 1.0, 0.5, 0.4412], ["C", 0.1667, 0.8333, 0.4412], ["C", 0.0, 0.0, 0.4412], ["C", 0.1667, 0.3333, 0.4412], ["C", 0.3333, 0.6667, 0.4412], ["C", 0.3333, 0.1667, 0.4412], ["C", 0.5, 0.5, 0.4412], ["C", 0.6667, 0.8333, 0.4412], ["C", 0.5, 1.0, 0.4412], ["C", 0.6667, 0.3333, 0.4412], ["C", 0.8333, 0.6667, 0.4412], ["C", 0.8333, 0.1667, 0.4412], ["Si", 1.0, 0.5, 0.3977], ["Si", 0.1667, 0.8333, 0.3977], ["Si", 0.0, 0.0, 0.3977], ["Si", 0.1667, 0.3333, 0.3977], ["Si", 0.3333, 0.6667, 0.3977], ["Si", 0.3333, 0.1667, 0.3977], ["Si", 0.5, 0.5, 0.3977], ["Si", 0.6667, 0.8333, 0.3977], ["Si", 0.5, 1.0, 0.3977], ["Si", 0.6667, 0.3333, 0.3977], ["Si", 0.8333, 0.6667, 0.3977], ["Si", 0.8333, 0.1667, 0.3977], ["C", 0.1667, 0.6667, 0.3833], ["C", 0.3333, 0.0, 0.3833], ["C", 0.1667, 0.1667, 0.3833], ["C", 0.3333, 0.5, 0.3833], ["C", 0.5, 0.8333, 0.3833], ["C", 0.5, 0.3333, 0.3833], ["C", 0.6667, 0.6667, 0.3833], ["C", 0.8333, 0.0, 0.3833], ["C", 0.6667, 0.1667, 0.3833], ["C", 0.8333, 0.5, 0.3833], ["C", 0.0, 0.8333, 0.3833], ["C", 0.0, 0.3333, 0.3833], ["H", 0.1667, 0.6667, 0.3587], ["H", 0.3333, 0.0, 0.3587], ["H", 0.1667, 0.1667, 0.3587], ["H", 0.3333, 0.5, 0.3587], ["H", 0.5, 0.8333, 0.3587], ["H", 0.5, 0.3333, 0.3587], ["H", 0.6667, 0.6667, 0.3587], ["H", 0.8333, 0.0, 0.3587], ["H", 0.6667, 0.1667, 0.3587], ["H", 0.8333, 0.5, 0.3587], ["H", 0.0, 0.8333, 0.3587], ["H", 0.0, 0.3333, 0.3587], ["Si", 0.9983, 0.4986, 0.9993], ["Si", 0.1697, 0.838, 0.9986], ["Si", 0.0038, 0.0045, 0.9993], ["Si", 0.1728, 0.3398, 0.999], ["Si", 0.3358, 0.6711, 0.9984], ["Si", 0.3354, 0.1716, 0.9993], ["Si", 0.5029, 0.5052, 0.9998], ["Si", 0.6716, 0.8387, 0.9998], ["Si", 0.502, 0.0044, 0.0006], ["Si", 0.6691, 0.3366, 0.9975], ["Si", 0.8397, 0.6718, 0.9975], ["Si", 0.8374, 0.1689, 0.0016], ["C", 0.167, 0.669, 0.0129], ["C", 0.3345, 0.0037, 0.014], ["C", 0.1687, 0.1709, 0.0137], ["C", 0.3365, 0.5053, 0.0141], ["C", 0.5027, 0.8366, 0.014], ["C", 0.5023, 0.3368, 0.0135], ["C", 0.6709, 0.6708, 0.0135], ["C", 0.8375, 0.0022, 0.0147], ["C", 0.6693, 0.1704, 0.0142], ["C", 0.8349, 0.5026, 0.0137], ["C", 0.0043, 0.8385, 0.0135], ["C", 0.0047, 0.3367, 0.0143], ["Si", 0.1664, 0.6671, 0.057], ["Si", 0.3331, 0.0005, 0.0575], ["Si", 0.1669, 0.1673, 0.0574], ["Si", 0.3338, 0.501, 0.0575], ["Si", 0.5003, 0.8335, 0.0575], ["Si", 0.5006, 0.334, 0.0572], ["Si", 0.6675, 0.6672, 0.0572], ["Si", 0.8341, 0.9999, 0.0579], ["Si", 0.667, 0.1677, 0.0576], ["Si", 0.8334, 0.5004, 0.057], ["Si", 0.0008, 0.834, 0.0572], ["Si", 0.0011, 0.3343, 0.0577], ["C", 0.1667, 0.5, 0.0721], ["C", 0.3333, 0.8333, 0.0721], ["C", 0.1667, 1.0, 0.0721], ["C", 0.3333, 0.3333, 0.0721], ["C", 0.5, 0.6667, 0.0721], ["C", 0.5, 0.1667, 0.0721], ["C", 0.6667, 0.5, 0.0721], ["C", 0.8333, 0.8333, 0.0721], ["C", 0.6667, 1.0, 0.0721], ["C", 0.8333, 0.3333, 0.0721], ["C", 0.0, 0.6667, 0.0721], ["C", 0.0, 0.1667, 0.0721], ["Si", 0.1667, 0.5, 0.1156], ["Si", 0.3333, 0.8333, 0.1156], ["Si", 0.1667, 1.0, 0.1156], ["Si", 0.3333, 0.3333, 0.1156], ["Si", 0.5, 0.6667, 0.1156], ["Si", 0.5, 0.1667, 0.1156], ["Si", 0.6667, 0.5, 0.1156], ["Si", 0.8333, 0.8333, 0.1156], ["Si", 0.6667, 1.0, 0.1156], ["Si", 0.8333, 0.3333, 0.1156], ["Si", 0.0, 0.6667, 0.1156], ["Si", 0.0, 0.1667, 0.1156], ["C", 0.1667, 0.6667, 0.13], ["C", 0.3333, 0.0, 0.13], ["C", 0.1667, 0.1667, 0.13], ["C", 0.3333, 0.5, 0.13], ["C", 0.5, 0.8333, 0.13], ["C", 0.5, 0.3333, 0.13], ["C", 0.6667, 0.6667, 0.13], ["C", 0.8333, 0.0, 0.13], ["C", 0.6667, 0.1667, 0.13], ["C", 0.8333, 0.5, 0.13], ["C", 0.0, 0.8333, 0.13], ["C", 0.0, 0.3333, 0.13], ["Si", 0.1667, 0.6667, 0.1733], ["Si", 0.3333, 0.0, 0.1733], ["Si", 0.1667, 0.1667, 0.1733], ["Si", 0.3333, 0.5, 0.1733], ["Si", 0.5, 0.8333, 0.1733], ["Si", 0.5, 0.3333, 0.1733], ["Si", 0.6667, 0.6667, 0.1733], ["Si", 0.8333, 0.0, 0.1733], ["Si", 0.6667, 0.1667, 0.1733], ["Si", 0.8333, 0.5, 0.1733], ["Si", 0.0, 0.8333, 0.1733], ["Si", 0.0, 0.3333, 0.1733], ["C", 1.0, 0.5, 0.1876], ["C", 0.1667, 0.8333, 0.1876], ["C", 0.0, 0.0, 0.1876], ["C", 0.1667, 0.3333, 0.1876], ["C", 0.3333, 0.6667, 0.1876], ["C", 0.3333, 0.1667, 0.1876], ["C", 0.5, 0.5, 0.1876], ["C", 0.6667, 0.8333, 0.1876], ["C", 0.5, 1.0, 0.1876], ["C", 0.6667, 0.3333, 0.1876], ["C", 0.8333, 0.6667, 0.1876], ["C", 0.8333, 0.1667, 0.1876], ["Si", 1.0, 0.5, 0.2311], ["Si", 0.1667, 0.8333, 0.2311], ["Si", 0.0, 0.0, 0.2311], ["Si", 0.1667, 0.3333, 0.2311], ["Si", 0.3333, 0.6667, 0.2311], ["Si", 0.3333, 0.1667, 0.2311], ["Si", 0.5, 0.5, 0.2311], ["Si", 0.6667, 0.8333, 0.2311], ["Si", 0.5, 1.0, 0.2311], ["Si", 0.6667, 0.3333, 0.2311], ["Si", 0.8333, 0.6667, 0.2311], ["Si", 0.8333, 0.1667, 0.2311], ["C", 0.1667, 0.6667, 0.2456], ["C", 0.3333, 0.0, 0.2456], ["C", 0.1667, 0.1667, 0.2456], ["C", 0.3333, 0.5, 0.2456], ["C", 0.5, 0.8333, 0.2456], ["C", 0.5, 0.3333, 0.2456], ["C", 0.6667, 0.6667, 0.2456], ["C", 0.8333, 0.0, 0.2456], ["C", 0.6667, 0.1667, 0.2456], ["C", 0.8333, 0.5, 0.2456], ["C", 0.0, 0.8333, 0.2456], ["C", 0.0, 0.3333, 0.2456], ["H", 0.1667, 0.6667, 0.2701], ["H", 0.3333, 0.0, 0.2701], ["H", 0.1667, 0.1667, 0.2701], ["H", 0.3333, 0.5, 0.2701], ["H", 0.5, 0.8333, 0.2701], ["H", 0.5, 0.3333, 0.2701], ["H", 0.6667, 0.6667, 0.2701], ["H", 0.8333, 0.0, 0.2701], ["H", 0.6667, 0.1667, 0.2701], ["H", 0.8333, 0.5, 0.2701], ["H", 0.0, 0.8333, 0.2701], ["H", 0.0, 0.3333, 0.2701], ["O", 0.8532, 0.8739, 0.9039], ["O", 0.8396, 0.4833, 0.8277], ["Sc", 0.3521, 0.5143, 0.9327], ["O", 0.4852, 0.1779, 0.7824], ["Sc", 0.3732, 0.0495, 0.9309], ["N", 0.8492, 0.6796, 0.9587], ["Sc", 0.4903, 0.1864, 0.6947], ["Sc", 0.4964, 0.0339, 0.7549], ["Sc", 0.315, 0.1704, 0.8025], ["N", 0.8374, 0.665, 0.6696], ["O", 0.8159, 0.3118, 0.777], ["Al", 0.9862, 0.018, 0.774], ["O", 0.1348, 0.5097, 0.776], ["O", 0.6629, 0.8299, 0.6671], ["N", 0.2724, 0.7564, 0.8388], ["Sc", 0.1736, 0.3246, 0.7505], ["Sc", 0.9563, 0.4907, 0.7509], ["O", 0.6425, 0.6639, 0.7235], ["O", 0.0502, 0.7144, 0.9015], ["Sc", 0.8842, 0.2629, 0.8166], ["O", 0.1925, 0.3478, 0.9613], ["Sc", 0.6858, 0.7367, 0.8795], ["O", 0.3268, 0.3603, 0.7854], ["O", 0.3084, 0.3473, 0.9009], ["O", 0.0066, 0.0111, 0.9603], ["O", 0.2655, 0.0645, 0.8421], ["Sc", 0.5138, 0.8522, 0.9385], ["O", 0.9901, 0.9954, 0.6685], ["O", 0.8377, 0.8427, 0.7792], ["O", 0.869, 0.5359, 0.7155], ["Sc", 0.1743, 0.878, 0.8665], ["Sc", 0.8436, 0.0214, 0.9319], ["O", 0.2109, 0.5557, 0.9033], ["N", 0.3363, 0.6753, 0.9588], ["Sc", 0.1474, 0.8479, 0.7545], ["O", 0.5137, 0.5092, 0.6667], ["O", 0.5091, 0.6904, 0.9053], ["O", 0.9879, 0.3371, 0.7242], ["O", 0.1418, 0.3301, 0.6676], ["Al", 0.0056, 0.6835, 0.6932], ["O", 0.0021, 0.4978, 0.6665], ["O", 0.3295, 0.8488, 0.7749], ["O", 0.327, 0.1677, 0.9615], ["O", 0.1554, 0.6891, 0.7227], ["O", 0.4777, 0.3364, 0.8339], ["Sc", 0.4682, 0.8506, 0.8127], ["Sc", 0.8389, 0.6799, 0.8075], ["O", 0.6382, 0.5072, 0.7847], ["Sc", 0.8299, 0.1498, 0.7496], ["O", 0.583, 0.3743, 0.7174], ["Sc", 0.3208, 0.8317, 0.6938], ["Sc", 0.9983, 0.8395, 0.9303], ["O", 0.8466, 0.1687, 0.9643], ["O", 0.5084, 0.1791, 0.8949], ["O", 0.1525, 0.8055, 0.6661], ["Sc", 0.654, 0.8083, 0.7578], ["Sc", 0.4754, 0.6363, 0.6944], ["O", 0.0243, 0.1148, 0.7385], ["Sc", 0.4988, 0.5195, 0.813], ["Al", 0.9954, 0.341, 0.6836], ["N", 0.2035, 0.0332, 0.9046], ["Sc", 0.3081, 0.6624, 0.7542], ["O", 0.9934, 0.4833, 0.961], ["Sc", 0.1449, 0.6509, 0.9372], ["Sc", 0.3642, 0.2187, 0.8753], ["O", 0.8377, 0.1793, 0.6669], ["Sc", 0.6473, 0.327, 0.8104], ["Sc", 0.0617, 0.3694, 0.8852], ["O", 0.1422, 0.0065, 0.7801], ["O", 0.493, 0.0019, 0.9629], ["Sc", 0.1743, 0.1832, 0.9309], ["O", 0.3353, 0.0018, 0.722], ["O", 0.6766, 0.6709, 0.8356], ["O", 0.0548, 0.4101, 0.8401], ["O", 0.6661, 0.3385, 0.6656], ["O", 0.4958, 0.0011, 0.6665], ["O", 0.953, 0.1522, 0.7907], ["Sc", 0.8794, 0.5615, 0.8742], ["O", 0.6852, 0.1781, 0.836], ["O", 0.6521, 0.1372, 0.722], ["Sc", 0.0894, 0.6073, 0.8174], ["O", 0.5623, 0.8687, 0.8543], ["O", 0.3866, 0.8857, 0.9031], ["O", 0.473, 0.816, 0.7202], ["O", 0.0241, 0.8488, 0.7166], ["Sc", 0.5938, 0.0653, 0.8758], ["Sc", 0.485, 0.4338, 0.7455], ["N", 0.3212, 0.1527, 0.6687], ["N", 0.6723, 0.3395, 0.9581], ["O", 0.636, 0.9821, 0.7764], ["O", 0.2994, 0.2569, 0.7294], ["O", 0.7149, 0.5671, 0.8932], ["O", 0.8925, 0.397, 0.8954], ["O", 0.9944, 0.7419, 0.8422], ["O", 0.6801, 0.8595, 0.962], ["O", 0.0001, 0.6703, 0.7791], ["O", 0.1727, 0.841, 0.9598], ["Al", 0.7156, 0.4924, 0.6914], ["O", 0.3418, 0.6794, 0.6661], ["Sc", 0.6646, 0.0034, 0.692], ["Sc", 0.8378, 0.8315, 0.6976], ["Sc", 0.3667, 0.7266, 0.8767], ["O", 0.7688, 0.9574, 0.7237], ["O", 0.344, 0.5184, 0.7305], ["O", 0.692, 0.0582, 0.9129], ["Sc", 0.8068, 0.2934, 0.9363], ["Sc", 0.6757, 0.5165, 0.939], ["Sc", 0.1696, 0.0863, 0.7027], ["O", 0.5042, 0.5105, 0.9615], ["O", 0.0034, 0.1929, 0.9093], ["O", 0.4725, 0.6866, 0.7873]]}, "structure_after_r2scan": {"lattice_angstrom": [[9.228, 5.328, 0.0], [-9.228, 5.328, 0.0], [0.0, 0.0, 43.58]], "sites_fractional": [["Si", 0.999, 0.4992, 0.6284], ["Si", 0.1624, 0.8281, 0.6284], ["Si", 0.9993, 0.9989, 0.6308], ["Si", 0.1637, 0.3309, 0.6303], ["Si", 0.3323, 0.6649, 0.6285], ["Si", 0.3292, 0.1631, 0.6307], ["Si", 0.5003, 0.4969, 0.6293], ["Si", 0.665, 0.8292, 0.6286], ["Si", 0.4964, 0.9981, 0.6279], ["Si", 0.6653, 0.333, 0.6279], ["Si", 0.8325, 0.6651, 0.6302], ["Si", 0.8327, 0.1666, 0.6283], ["C", 0.1657, 0.6641, 0.6142], ["C", 0.3297, 0.996, 0.6148], ["C", 0.1639, 0.1653, 0.6155], ["C", 0.3321, 0.4974, 0.6156], ["C", 0.4997, 0.8323, 0.6146], ["C", 0.4975, 0.3302, 0.6146], ["C", 0.6664, 0.6649, 0.6146], ["C", 0.832, 0.9985, 0.6155], ["C", 0.6649, 0.1648, 0.6147], ["C", 0.833, 0.4995, 0.6145], ["C", 0.9984, 0.8326, 0.6152], ["C", 0.9985, 0.3323, 0.6144], ["Si", 0.1664, 0.6661, 0.5709], ["Si", 0.3324, 0.9992, 0.5713], ["Si", 0.1661, 0.1664, 0.5718], ["Si", 0.3329, 0.499, 0.5716], ["Si", 0.5, 0.8331, 0.571], ["Si", 0.4991, 0.3327, 0.5714], ["Si", 0.6669, 0.6663, 0.5713], ["Si", 0.8334, 0.9997, 0.5715], ["Si", 0.6663, 0.1663, 0.571], ["Si", 0.8333, 0.5003, 0.5711], ["Si", 0.9996, 0.8334, 0.5715], ["Si", 0.9998, 0.3331, 0.571], ["C", 0.1667, 0.5, 0.5567], ["C", 0.3333, 0.8333, 0.5567], ["C", 0.1667, 1.0, 0.5567], ["C", 0.3333, 0.3333, 0.5567], ["C", 0.5, 0.6667, 0.5567], ["C", 0.5, 0.1667, 0.5567], ["C", 0.6667, 0.5, 0.5567], ["C", 0.8333, 0.8333, 0.5567], ["C", 0.6667, 1.0, 0.5567], ["C", 0.8333, 0.3333, 0.5567], ["C", 0.0, 0.6667, 0.5567], ["C", 0.0, 0.1667, 0.5567], ["Si", 0.1667, 0.5, 0.5133], ["Si", 0.3333, 0.8333, 0.5133], ["Si", 0.1667, 1.0, 0.5133], ["Si", 0.3333, 0.3333, 0.5133], ["Si", 0.5, 0.6667, 0.5133], ["Si", 0.5, 0.1667, 0.5133], ["Si", 0.6667, 0.5, 0.5133], ["Si", 0.8333, 0.8333, 0.5133], ["Si", 0.6667, 1.0, 0.5133], ["Si", 0.8333, 0.3333, 0.5133], ["Si", 0.0, 0.6667, 0.5133], ["Si", 0.0, 0.1667, 0.5133], ["C", 0.1667, 0.6667, 0.4988], ["C", 0.3333, 0.0, 0.4988], ["C", 0.1667, 0.1667, 0.4988], ["C", 0.3333, 0.5, 0.4988], ["C", 0.5, 0.8333, 0.4988], ["C", 0.5, 0.3333, 0.4988], ["C", 0.6667, 0.6667, 0.4988], ["C", 0.8333, 0.0, 0.4988], ["C", 0.6667, 0.1667, 0.4988], ["C", 0.8333, 0.5, 0.4988], ["C", 0.0, 0.8333, 0.4988], ["C", 0.0, 0.3333, 0.4988], ["Si", 0.1667, 0.6667, 0.4555], ["Si", 0.3333, 0.0, 0.4555], ["Si", 0.1667, 0.1667, 0.4555], ["Si", 0.3333, 0.5, 0.4555], ["Si", 0.5, 0.8333, 0.4555], ["Si", 0.5, 0.3333, 0.4555], ["Si", 0.6667, 0.6667, 0.4555], ["Si", 0.8333, 0.0, 0.4555], ["Si", 0.6667, 0.1667, 0.4555], ["Si", 0.8333, 0.5, 0.4555], ["Si", 0.0, 0.8333, 0.4555], ["Si", 0.0, 0.3333, 0.4555], ["C", 1.0, 0.5, 0.4412], ["C", 0.1667, 0.8333, 0.4412], ["C", 0.0, 0.0, 0.4412], ["C", 0.1667, 0.3333, 0.4412], ["C", 0.3333, 0.6667, 0.4412], ["C", 0.3333, 0.1667, 0.4412], ["C", 0.5, 0.5, 0.4412], ["C", 0.6667, 0.8333, 0.4412], ["C", 0.5, 1.0, 0.4412], ["C", 0.6667, 0.3333, 0.4412], ["C", 0.8333, 0.6667, 0.4412], ["C", 0.8333, 0.1667, 0.4412], ["Si", 1.0, 0.5, 0.3977], ["Si", 0.1667, 0.8333, 0.3977], ["Si", 0.0, 0.0, 0.3977], ["Si", 0.1667, 0.3333, 0.3977], ["Si", 0.3333, 0.6667, 0.3977], ["Si", 0.3333, 0.1667, 0.3977], ["Si", 0.5, 0.5, 0.3977], ["Si", 0.6667, 0.8333, 0.3977], ["Si", 0.5, 1.0, 0.3977], ["Si", 0.6667, 0.3333, 0.3977], ["Si", 0.8333, 0.6667, 0.3977], ["Si", 0.8333, 0.1667, 0.3977], ["C", 0.1667, 0.6667, 0.3833], ["C", 0.3333, 0.0, 0.3833], ["C", 0.1667, 0.1667, 0.3833], ["C", 0.3333, 0.5, 0.3833], ["C", 0.5, 0.8333, 0.3833], ["C", 0.5, 0.3333, 0.3833], ["C", 0.6667, 0.6667, 0.3833], ["C", 0.8333, 0.0, 0.3833], ["C", 0.6667, 0.1667, 0.3833], ["C", 0.8333, 0.5, 0.3833], ["C", 0.0, 0.8333, 0.3833], ["C", 0.0, 0.3333, 0.3833], ["H", 0.1667, 0.6667, 0.3587], ["H", 0.3333, 0.0, 0.3587], ["H", 0.1667, 0.1667, 0.3587], ["H", 0.3333, 0.5, 0.3587], ["H", 0.5, 0.8333, 0.3587], ["H", 0.5, 0.3333, 0.3587], ["H", 0.6667, 0.6667, 0.3587], ["H", 0.8333, 0.0, 0.3587], ["H", 0.6667, 0.1667, 0.3587], ["H", 0.8333, 0.5, 0.3587], ["H", 0.0, 0.8333, 0.3587], ["H", 0.0, 0.3333, 0.3587], ["Si", 0.9964, 0.496, 0.9997], ["Si", 0.1678, 0.8355, 0.999], ["Si", 0.0017, 0.0021, 0.9997], ["Si", 0.171, 0.3368, 0.9994], ["Si", 0.3337, 0.6683, 0.9987], ["Si", 0.3335, 0.1686, 0.9996], ["Si", 0.5009, 0.5028, 0.0004], ["Si", 0.6695, 0.8366, 0.0001], ["Si", 0.5004, 0.0019, 0.0007], ["Si", 0.6674, 0.3345, 0.9983], ["Si", 0.8368, 0.6686, 0.9981], ["Si", 0.8354, 0.1667, 0.0019], ["C", 0.1652, 0.6668, 0.013], ["C", 0.3333, 0.0014, 0.014], ["C", 0.1672, 0.1685, 0.0139], ["C", 0.3348, 0.5029, 0.0143], ["C", 0.5008, 0.8345, 0.0141], ["C", 0.5003, 0.3346, 0.0137], ["C", 0.6689, 0.669, 0.0137], ["C", 0.8359, 0.0004, 0.0148], ["C", 0.6676, 0.1679, 0.0143], ["C", 0.8336, 0.5006, 0.0141], ["C", 0.0025, 0.8362, 0.0135], ["C", 0.003, 0.3344, 0.0144], ["Si", 0.1661, 0.6666, 0.0571], ["Si", 0.3329, 0.0, 0.0576], ["Si", 0.1666, 0.1669, 0.0575], ["Si", 0.3335, 0.5006, 0.0576], ["Si", 0.4999, 0.833, 0.0575], ["Si", 0.5002, 0.3334, 0.0573], ["Si", 0.6671, 0.667, 0.0573], ["Si", 0.8338, 0.9996, 0.058], ["Si", 0.6666, 0.1672, 0.0576], ["Si", 0.8332, 0.5, 0.0572], ["Si", 0.0004, 0.8336, 0.0572], ["Si", 0.0008, 0.3338, 0.0577], ["C", 0.1667, 0.5, 0.0721], ["C", 0.3333, 0.8333, 0.0721], ["C", 0.1667, 1.0, 0.0721], ["C", 0.3333, 0.3333, 0.0721], ["C", 0.5, 0.6667, 0.0721], ["C", 0.5, 0.1667, 0.0721], ["C", 0.6667, 0.5, 0.0721], ["C", 0.8333, 0.8333, 0.0721], ["C", 0.6667, 1.0, 0.0721], ["C", 0.8333, 0.3333, 0.0721], ["C", 0.0, 0.6667, 0.0721], ["C", 0.0, 0.1667, 0.0721], ["Si", 0.1667, 0.5, 0.1156], ["Si", 0.3333, 0.8333, 0.1156], ["Si", 0.1667, 1.0, 0.1156], ["Si", 0.3333, 0.3333, 0.1156], ["Si", 0.5, 0.6667, 0.1156], ["Si", 0.5, 0.1667, 0.1156], ["Si", 0.6667, 0.5, 0.1156], ["Si", 0.8333, 0.8333, 0.1156], ["Si", 0.6667, 1.0, 0.1156], ["Si", 0.8333, 0.3333, 0.1156], ["Si", 0.0, 0.6667, 0.1156], ["Si", 0.0, 0.1667, 0.1156], ["C", 0.1667, 0.6667, 0.13], ["C", 0.3333, 0.0, 0.13], ["C", 0.1667, 0.1667, 0.13], ["C", 0.3333, 0.5, 0.13], ["C", 0.5, 0.8333, 0.13], ["C", 0.5, 0.3333, 0.13], ["C", 0.6667, 0.6667, 0.13], ["C", 0.8333, 0.0, 0.13], ["C", 0.6667, 0.1667, 0.13], ["C", 0.8333, 0.5, 0.13], ["C", 0.0, 0.8333, 0.13], ["C", 0.0, 0.3333, 0.13], ["Si", 0.1667, 0.6667, 0.1733], ["Si", 0.3333, 0.0, 0.1733], ["Si", 0.1667, 0.1667, 0.1733], ["Si", 0.3333, 0.5, 0.1733], ["Si", 0.5, 0.8333, 0.1733], ["Si", 0.5, 0.3333, 0.1733], ["Si", 0.6667, 0.6667, 0.1733], ["Si", 0.8333, 0.0, 0.1733], ["Si", 0.6667, 0.1667, 0.1733], ["Si", 0.8333, 0.5, 0.1733], ["Si", 0.0, 0.8333, 0.1733], ["Si", 0.0, 0.3333, 0.1733], ["C", 1.0, 0.5, 0.1876], ["C", 0.1667, 0.8333, 0.1876], ["C", 0.0, 0.0, 0.1876], ["C", 0.1667, 0.3333, 0.1876], ["C", 0.3333, 0.6667, 0.1876], ["C", 0.3333, 0.1667, 0.1876], ["C", 0.5, 0.5, 0.1876], ["C", 0.6667, 0.8333, 0.1876], ["C", 0.5, 1.0, 0.1876], ["C", 0.6667, 0.3333, 0.1876], ["C", 0.8333, 0.6667, 0.1876], ["C", 0.8333, 0.1667, 0.1876], ["Si", 1.0, 0.5, 0.2311], ["Si", 0.1667, 0.8333, 0.2311], ["Si", 0.0, 0.0, 0.2311], ["Si", 0.1667, 0.3333, 0.2311], ["Si", 0.3333, 0.6667, 0.2311], ["Si", 0.3333, 0.1667, 0.2311], ["Si", 0.5, 0.5, 0.2311], ["Si", 0.6667, 0.8333, 0.2311], ["Si", 0.5, 1.0, 0.2311], ["Si", 0.6667, 0.3333, 0.2311], ["Si", 0.8333, 0.6667, 0.2311], ["Si", 0.8333, 0.1667, 0.2311], ["C", 0.1667, 0.6667, 0.2456], ["C", 0.3333, 0.0, 0.2456], ["C", 0.1667, 0.1667, 0.2456], ["C", 0.3333, 0.5, 0.2456], ["C", 0.5, 0.8333, 0.2456], ["C", 0.5, 0.3333, 0.2456], ["C", 0.6667, 0.6667, 0.2456], ["C", 0.8333, 0.0, 0.2456], ["C", 0.6667, 0.1667, 0.2456], ["C", 0.8333, 0.5, 0.2456], ["C", 0.0, 0.8333, 0.2456], ["C", 0.0, 0.3333, 0.2456], ["H", 0.1667, 0.6667, 0.2701], ["H", 0.3333, 0.0, 0.2701], ["H", 0.1667, 0.1667, 0.2701], ["H", 0.3333, 0.5, 0.2701], ["H", 0.5, 0.8333, 0.2701], ["H", 0.5, 0.3333, 0.2701], ["H", 0.6667, 0.6667, 0.2701], ["H", 0.8333, 0.0, 0.2701], ["H", 0.6667, 0.1667, 0.2701], ["H", 0.8333, 0.5, 0.2701], ["H", 0.0, 0.8333, 0.2701], ["H", 0.0, 0.3333, 0.2701], ["O", 0.8469, 0.8676, 0.9048], ["O", 0.8389, 0.4871, 0.8288], ["Sc", 0.3475, 0.507, 0.9333], ["O", 0.4868, 0.1706, 0.7833], ["Sc", 0.363, 0.0376, 0.9318], ["N", 0.8424, 0.6733, 0.9592], ["Sc", 0.4922, 0.184, 0.6948], ["Sc", 0.4952, 0.0278, 0.7552], ["Sc", 0.3154, 0.1629, 0.8028], ["N", 0.8373, 0.6611, 0.6699], ["O", 0.8194, 0.3071, 0.7784], ["Al", 0.9871, 0.0084, 0.7719], ["O", 0.1355, 0.5012, 0.7752], ["O", 0.6634, 0.8268, 0.6674], ["N", 0.2543, 0.7314, 0.8385], ["Sc", 0.1764, 0.3168, 0.75], ["Sc", 0.9548, 0.4835, 0.7506], ["O", 0.6406, 0.6598, 0.7238], ["O", 0.046, 0.7092, 0.9022], ["Sc", 0.8689, 0.2304, 0.8163], ["O", 0.1899, 0.3433, 0.9617], ["Sc", 0.6822, 0.7298, 0.8798], ["O", 0.3245, 0.3523, 0.7855], ["O", 0.3132, 0.3407, 0.9025], ["O", 0.0027, 0.0066, 0.9607], ["O", 0.2694, 0.056, 0.8423], ["Sc", 0.5108, 0.8461, 0.9382], ["O", 0.9906, 0.9917, 0.6688], ["O", 0.8366, 0.836, 0.7784], ["O", 0.8701, 0.5327, 0.7157], ["Sc", 0.1629, 0.8712, 0.8668], ["Sc", 0.8399, 0.0176, 0.9323], ["O", 0.2046, 0.5448, 0.9036], ["N", 0.3328, 0.6707, 0.959], ["Sc", 0.1439, 0.8373, 0.7552], ["O", 0.5128, 0.5056, 0.6668], ["O", 0.5042, 0.6847, 0.9053], ["O", 0.9858, 0.3305, 0.724], ["O", 0.1426, 0.3297, 0.6677], ["Al", 0.0062, 0.6782, 0.6929], ["O", 0.0018, 0.4962, 0.6668], ["O", 0.3275, 0.8413, 0.7748], ["O", 0.3224, 0.1611, 0.9618], ["O", 0.1555, 0.6836, 0.7227], ["O", 0.4762, 0.3305, 0.8342], ["Sc", 0.4563, 0.837, 0.8123], ["Sc", 0.8367, 0.6775, 0.8086], ["O", 0.6363, 0.5002, 0.7852], ["Sc", 0.8303, 0.1458, 0.7488], ["O", 0.5871, 0.3719, 0.7177], ["Sc", 0.3216, 0.8292, 0.6937], ["Sc", 0.9899, 0.8316, 0.9312], ["O", 0.8421, 0.1653, 0.9645], ["O", 0.5012, 0.1699, 0.8965], ["O", 0.1527, 0.8042, 0.6665], ["Sc", 0.6526, 0.8044, 0.7581], ["Sc", 0.4753, 0.6322, 0.694], ["O", 0.029, 0.107, 0.7368], ["Sc", 0.4953, 0.5116, 0.813], ["Al", 0.9951, 0.338, 0.6834], ["N", 0.1957, 0.0258, 0.9047], ["Sc", 0.3078, 0.6559, 0.7533], ["O", 0.9913, 0.4806, 0.9614], ["Sc", 0.1423, 0.6461, 0.9372], ["Sc", 0.3612, 0.211, 0.876], ["O", 0.8374, 0.1766, 0.6671], ["Sc", 0.6481, 0.3239, 0.8112], ["Sc", 0.0493, 0.3616, 0.8852], ["O", 0.1421, 0.9985, 0.78], ["O", 0.4908, 0.9969, 0.9629], ["Sc", 0.1714, 0.178, 0.9315], ["O", 0.3356, 0.997, 0.722], ["O", 0.6669, 0.6657, 0.8354], ["O", 0.0363, 0.3824, 0.8393], ["O", 0.6663, 0.3351, 0.6658], ["O", 0.4963, 0.9989, 0.6668], ["O", 0.9516, 0.1402, 0.7886], ["Sc", 0.8755, 0.5618, 0.8746], ["O", 0.6789, 0.1726, 0.837], ["O", 0.6523, 0.132, 0.7225], ["Sc", 0.0792, 0.5765, 0.8159], ["O", 0.5485, 0.8625, 0.854], ["O", 0.3767, 0.8748, 0.9034], ["O", 0.4723, 0.8116, 0.7205], ["O", 0.0229, 0.8416, 0.7172], ["Sc", 0.5823, 0.0553, 0.8764], ["Sc", 0.4882, 0.4313, 0.7456], ["N", 0.3236, 0.1509, 0.6691], ["N", 0.6705, 0.3373, 0.959], ["O", 0.6353, 0.978, 0.7774], ["O", 0.3046, 0.2504, 0.7299], ["O", 0.7084, 0.5613, 0.8937], ["O", 0.8872, 0.3956, 0.8962], ["O", 0.9733, 0.7518, 0.8454], ["O", 0.6762, 0.8562, 0.9623], ["O", 0.9981, 0.6595, 0.78], ["O", 0.1692, 0.8364, 0.9601], ["Al", 0.7177, 0.4883, 0.6913], ["O", 0.342, 0.6772, 0.6663], ["Sc", 0.6655, 0.0004, 0.6917], ["Sc", 0.839, 0.8282, 0.6975], ["Sc", 0.3582, 0.7164, 0.8768], ["O", 0.7683, 0.954, 0.7239], ["O", 0.344, 0.5114, 0.7301], ["O", 0.6852, 0.0475, 0.9124], ["Sc", 0.8042, 0.2918, 0.9371], ["Sc", 0.6689, 0.5103, 0.9392], ["Sc", 0.1717, 0.0786, 0.7029], ["O", 0.5019, 0.5072, 0.9621], ["O", 0.0009, 0.19, 0.9097], ["O", 0.4694, 0.6794, 0.7869]]}, "definitions": "The barrier for holes is the channel's valence edge less the insulator's, and that for electrons is the insulator's conduction edge less the channel's. By our own rule, the glass's valence edge passes over one filled level for every 20 anions, which in oxides usually puts it 0.2 to 0.7 eV under the highest, and with nitrogen can put it further. Its conduction edge passes over up to as many empty levels that are spread over fewer than ten atoms.", "run_times": ["r²SCAN and HSE06 on the channel's crystal (8 atoms): 8 s on 16 vCPUs (Intel Xeon).", "melt, quench and vibrations of the glass with PET-MAD, 6 runs (107 atoms): 1,516 to 3,002 s each on 4 vCPUs (AMD EPYC, Intel Xeon).", "r²SCAN relaxation of the glass in the DFT code, 6 runs (107 atoms): 101 to 577 s each on 16 vCPUs (AMD EPYC, Intel Xeon).", "levels of the glass in the DFT code, once with HSE06 and twice with dielectric-dependent PBE0, 6 runs (107 atoms): 241 to 368 s each on 16 vCPUs (AMD EPYC).", "melt and quench of the insulator on the channel with PET-MAD, 10 runs (279 atoms): 813 to 1,765 s each on 16 vCPUs (AMD EPYC, Intel Xeon).", "r²SCAN relaxation of the stack in the DFT code, 10 runs (375 atoms): 163 to 303 s each on 16 vCPUs (AMD EPYC, Intel Xeon)."]}